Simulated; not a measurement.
{"formula": "MnFe8", "space_group": "I4/mmm", "property": "orbital make-up of the electronic states", "method": {"name": "r²SCAN, with Löwdin's projections of the states", "program": "our DFT code", "known_error": "In our tests on 61 crystals, our DFT code and VASP agreed within 0.05 eV on a centre and 1 point on a share nine times in ten, but another choice of orbitals often changes a share by 10 to 60% of itself, and typically moves a centre by 0.1 eV, or by 0.3 for an early metal's d and 0.7 for a metal's p."}, "notes": ["Our DFT code projects the states on free atoms' orbitals, made orthogonal by Löwdin's method, and our own script averages over energy, so counts and shares are approximate.", "A shell's centre is the mean energy of the middle 80% of its filled states, over all its element's atoms, and its marks are the means around their 10% and 90% points. Its count includes its share of the bonds, so a formally empty shell has one too.", "Energies are from the Fermi level, and states are counted down to −12 eV. A shell may have gaps between its marks, so its centre is a mean and needn't be a level. Weight in a distant band can pull a mark far out, and the centre too.", "Densities of states are of both spins, and are converged to about 5%, except beside narrow peaks and in dips. Those at the Fermi level are averaged over about 0.1 eV, so beside a steep edge they take in its tail.", "The rest of the states lies in shells that aren't named, such as most elements' outer s, or in no orbital, as between the atoms. Most metals' empty p shells aren't projected on, so their neighbours' counts and shares take in part of that weight.", "The remaining notes are on the crystal's structure and ground state.", "r²SCAN puts the magnetic metals Cr, Fe and Co too low in energy beside many of their compounds, so one that has been made can seem unstable, most of all where that element is among its competing phases.", "r²SCAN can give a metal moments that are too large, or that the real one lacks, and can choose the wrong order."], "caution": "The crystal's structure or ground state is in some doubt; see the notes after the results.", "structure": {"cell": {"a": 8.434, "c": 3.007}, "sites": [["Mn", "2a", 0, 0, 0], ["Fe", "8h", 0.3297, 0.3297, 0], ["Fe", "8i", 0.3335, 0, 0]], "relaxed_in": "r²SCAN", "starting_structure": "a calculated one from the Alexandria database"}, "values": {"filled_shells": {"Mn 3d": {"electrons_per_atom": 5.5, "centre_eV": -3.81, "lower_mark_eV": -4.9, "upper_mark_eV": -1.5}, "Fe 3d": {"electrons_per_atom": 6.8, "centre_eV": -2.57, "lower_mark_eV": -4.6, "upper_mark_eV": -0.9}}, "states_at_the_fermi_level_per_eV_per_atom": 0.7, "mean_states_per_eV_per_atom_in_ranges_from_the_fermi_level": {"−1.5 to 0 eV": 1.09, "−0.3 to 0 eV": 0.63, "0 to 0.3 eV": 0.64, "0 to 1.5 eV": 0.8}, "shares_at_the_fermi_level_percent": {"Fe 3d": 78, "Mn 3d": 8, "the rest": 14}, "states_at_the_fermi_level_per_eV_per_atom_of_its_element": {"Mn 3d": 0.51, "Fe 3d": 0.61}}, "ground_state": {"method": "r²SCAN", "program": "our DFT code", "energy_above_hull_meV_per_atom": 47, "magnetic_order": "ferrimagnetic"}, "notes_on_the_results": {"notes": ["Within 1.5 eV of the Fermi level the density of states, per eV and atom and averaged over about 0.1 eV, is highest (1.69) at the lower end of that range. Within 1.5 eV of the Fermi level it is lowest (0.59) at −0.35 eV.", "The remaining notes are on the crystal's structure and ground state.", "The crystal's relaxation moved far from the starting structure."]}, "run_times": {"this_property": ["Our DFT code, r²SCAN single point with density of states (9 atoms, 13×13×13 k-mesh, 23×23×23 k-mesh for the density of states, spin-polarised): 2.4 min on 16 vCPUs (AMD EPYC)."]}}